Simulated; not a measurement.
{"stack_from_the_bottom_up": "Rh(001) | about 7.5 Cl atoms per nm² | Rh(001)", "subject": "The electrical resistance and the adhesion of a join that holds foreign atoms, such as an etch, a precursor or the air leaves, as at the floor of a via in a chip's wiring.", "series": ["Conductors on both sides of about 7.5 Cl atoms per nm² (what changes is the conductor)", "About 7.5 foreign atoms per nm² between two crystals of Rh(001) (what changes is their element)"], "method": {"structure": "Plane-wave PAW r²SCAN in our DFT code, at 0 K, with a smooth cutoff centred on 450 eV and no spin–orbit coupling. The slab has 86 atoms and 58 Å², with vacuum beyond it and a dipole correction. Its crystals share one plane lattice, at which each bulk was relaxed along the normal. Each lead's outer planes keep that bulk's spacing, and the upper ones move as one block. The rest was relaxed with 16 k-points in the plane and 0.2 eV of Gaussian smearing, without spin.", "search": "The learned potentials PET-MAD-XS and PET-MAD proposed forms, in 1,710 relaxations and short anneals. Those varied each crystal's translation and twin, the foreign atoms' places, and the number of each lead's atoms at its face (by whole formula units), which come from or go to its bulk. 3 of 4 independent searches ended within 0.01 J/m² of PET-MAD's lowest. r²SCAN relaxed 13 forms, and the lowest that kept both leads' crystals whole is given, whose start PET-MAD had put 0.06 J/m² over its own. The faces, their orientation and the repeat were chosen, and the foreign atoms were kept at the join and from forming a gas's molecules, so their loss wasn't tried.", "resistance": "Landauer transmission at zero bias between two semi-infinite perfect crystals, from plane-wave PAW DFT in our DFT code, in r²SCAN, PBEsol and LAK (the meta-GGA of Lebeda, Aschebrock and Kümmel), all on one structure. The junction's potential comes from a slab of 182 atoms, with about 15 Å or more of each crystal, k-points that span 38 Å or more, a Gaussian smearing of 0.1 eV and no search for lower electronic states. Each crystal's potential comes from a bulk run of its own. The plane waves fade out smoothly around 450 eV in r²SCAN, 390 eV in PBEsol and 570 eV in LAK. The conductance per area, G, is averaged over the electrons' energies at 300 K, with the atoms at rest, and is summed over 74 inequivalent k-points in r²SCAN, on a fixed mesh of 12×12. With G₁ and G₂ the perfect crystals' ballistic conductances, the specific resistance is 1/G − (1/G₁ + 1/G₂)/2, a formula that takes the arriving electrons' directions to be randomised. 1 fΩ m² is 10⁻¹⁵ Ω m².", "adhesion": "The work of separation is the least that was found for a cut at the join, with the foreign atoms free to take any place on either face, so a fast crack may need more. The leads' atoms only relax after each such move, though that can rebuild a face. None comes from or goes to the bulk on parting, so the faces keep any vacancies of the join. The potentials relaxed 760 partings, and r²SCAN their best 6. Those came from two independent searches, whose works agreed within 0.01 J/m². They tried other places for the foreign atoms only in cuts that ran among them or within about a plane of the nearest, though then from any depth, and only relaxed the other cuts. Each half keeps the stack's plane lattice, and was shaken and relaxed by r²SCAN, with no other search for reconstructions. The energies are single points with 30 k-points and 0.15 eV of smearing, extrapolated to none, each with a search for lower electronic states, which tries other magnetic orders in r²SCAN only. PBEsol and RPBE use r²SCAN's structures, scaled evenly to their own mean volume of the two leads."}, "checks_and_errors": {"resistance": "This method missed its lab check. On sharp joins of 27 pairs of elemental metals, the main method differed from the resistances measured in cold, mostly sputtered multilayers by a factor of 1.8 on average, with 16 too high, and several off by over threefold. A magnet counted by a quarter of the sum of its two spins' resistances. Without the 4 pairs that mix most in those samples the mean factor was 1.6. Where two pairs' measurements differ by over 75%, it ordered them rightly 83% of the time. Through a layer of h-BN it was many orders of magnitude under the one measurement, whose transferred sheet may not have been in clean contact. We found no usable measurement for a conducting liner, a residue or a compound's join. As a second code, SIESTA with TBtrans repeated 88 of our smaller junctions in PBEsol, on the same structures and by the same formula. Of those, 53 had a liner or residue, and 81 were drawn at random. It gave no result on 2 more. It hadn't finished 2 more. Our DFT code's whole resistance differed from SIESTA's by a median 1.9%, and by at most 17%.", "adhesion": "Works of adhesion missed our lab check, on 12 similar pairs, nearly all with Cu. Clean cells at 0 K differed from the measurements, most of which were made hot, by 99% of their size on average (10 too high).", "our_tests_of_these_stacks": "In 12 stacks, longer leads with refined k-points moved the resistance by under 4%, but by 9% through graphene. In eight, denser k-points moved the work by under 1%. The structure is far less sure. Nearly tied forms have differed twofold in resistance. In ten such joins a repeat of 1.6 to 2 times the area, with nearly the same amount, changed the resistance by a median 11% and by up to 33%. It changed the work by a median 11% and by up to 43%, except that the weakest join's doubled. Those changes include any misses of the searches. In 12 drawn at random, a search of twice the effort from another seed ended over 0.01 J/m² lower twice and higher twice, by up to 0.09 J/m² (about 4% of a typical work). ", "limits": "A join with foreign atoms is in the lowest form that was found with the conductors' faces free to rearrange, and not as a process would leave it. Leads of one conductor are aligned or twinned, so their clean join has no ordinary grain boundary and little or no resistance, whereas two conductors' has its own. The repeat is too small for wide islands. Semilocal functionals can make an oxide or a halide conduct too well."}, "layers_in_r²SCAN": {"lower Rh": {"crystal": "fcc", "surface_cells": 8, "principal_strains_in_the_plane_percent": [0.0, 0.0], "strain_along_the_normal_percent": 0.0}, "Cl": {"atoms": {"Cl": 4}, "atoms_per_nm2": 6.9, "range_of_their_heights_A": 2.93}, "upper Rh": {"crystal": "fcc", "surface_cells": 8, "principal_strains_in_the_plane_percent": [0.0, 0.0], "strain_along_the_normal_percent": 0.0, "least_angle_between_its_closest_rows_and_those_of_the_crystal_below_deg": 0}, "the_conductor's_atoms_at_the_join_beyond_two_perfect_faces": 2}, "resistance": {"by_method": {"r²SCAN": {"specific_resistance_fOhm_m2": 0.526, "conductance_per_fOhm_m2": 1.055, "perfect_crystal's_ballistic_conductance_per_fOhm_m2": 2.37, "percent_of_channels_reflected": 55.4, "change_in_the_resistance_on_every_other_k_point_percent": 0.7}, "PBEsol": {"specific_resistance_fOhm_m2": 0.522, "conductance_per_fOhm_m2": 1.056, "perfect_crystal's_ballistic_conductance_per_fOhm_m2": 2.36, "percent_of_channels_reflected": 55.2, "change_in_the_resistance_on_every_other_k_point_percent": 0.6}, "LAK": {"specific_resistance_fOhm_m2": 0.522, "conductance_per_fOhm_m2": 1.066, "perfect_crystal's_ballistic_conductance_per_fOhm_m2": 2.41, "percent_of_channels_reflected": 55.7, "change_in_the_resistance_on_every_other_k_point_percent": -0.5}}, "range_across_methods_as_percent_of_their_mean": 0.7, "what_it_adds_to_a_via_of_10_by_10_nm_in_r²SCAN_ohm": 5.26}, "adhesion": {"the weakest cut": {"work_of_separation_J_m2": {"r²SCAN": 1.45, "PBEsol": 1.78, "RPBE": 0.68}, "Cl_atoms_on_each_half": {"lower": 2, "upper": 2}, "outer_layers_of_each_relaxed_half_ending_at_its_face": {"lower": "8 Rh / 6 Rh / 2 Cl", "upper": "8 Rh / 4 Rh / 2 Cl"}, "work_functions_of_the_parted_faces_in_r²SCAN_eV": {"lower half": 5.41, "upper half": 5.08}}}, "other_low_forms": [{"r²SCAN_energy_over_the_given_form_J_m2": 0.042, "r²SCAN_specific_resistance_fOhm_m2": 0.55}, {"r²SCAN_energy_over_the_given_form_J_m2": 0.053, "the_conductor's_atoms_at_the_join_beyond_two_perfect_faces": 3, "r²SCAN_specific_resistance_fOhm_m2": 0.519}], "with_copper_for_comparison": {"Cu(111) | about 7.5 Cl atoms per nm² | Cu(111)": {"specific_resistance_fOhm_m2": {"r²SCAN": 3.69, "PBEsol": 2.92, "LAK": 4.34}, "work_of_separation_J_m2": {"r²SCAN": 0.26, "PBEsol": 0.26}}}, "bonds_and_charges_in_r²SCAN": {"Cl": {"its_atoms": {"Cl": {"atoms": 4, "mean_bader_charge_e": -0.43, "mean_hirshfeld_moment_muB": 0.0}}, "their_neighbours": {"Cl-Cl": {"shortest_A": 2.94}, "Cl-Rh": {"shortest_A": 2.34, "within_2.93_A": {"for_each_atom": 4.0, "mean_A": 2.5}}}, "the_leads'_atoms_within_its_range_of_heights": {"Rh": {"atoms": 4, "mean_bader_charge_e": 0.04, "mean_hirshfeld_moment_muB": -0.02}}, "the_leads'_atoms_that_it_touches_beyond_that_range": {"Rh": {"atoms": 12, "mean_bader_charge_e": 0.09, "mean_hirshfeld_moment_muB": 0.03}}}, "the leads' deeper relaxed planes": {"lower Rh": {"Rh": {"atoms": 15, "mean_bader_charge_e": 0.01, "mean_hirshfeld_moment_muB": -0.01}}, "upper Rh": {"Rh": {"atoms": 15, "mean_bader_charge_e": 0.01, "mean_hirshfeld_moment_muB": -0.01}}}, "net_bader_charge_e_per_nm2": {"Cl": -3.0}}, "notes": ["From the bottom up, the repeat's layers of atoms around the Cl are 8 Rh / 7 Rh / 1 Cl / 4 Rh + 2 Cl / 7 Rh + 1 Cl / 8 Rh / 8 Rh, with 1.9, 0.7, 1.2, 1.9, 1.9 and 1.9 Å between their mean heights. The plane there that the fewest bonds between the leads' atoms cross has 47% as many as in the lower crystal, counting a bond as fading from 2.77 to 3.09 Å.", "On parting, 2 Rh of the leads moved by over 1 Å (up to 2.9), and the work includes whatever that rebuilding gains.", "r²SCAN found moments of up to 0.5 μB in the stack, counting the slab's far faces. The other methods' single points lost them, so those moments may be an artefact of r²SCAN."], "structure": {"about": "The relaxed slab. Its first 16 atoms and its next 16 are perfect crystal, which the lower and the upper lead continue.", "cell_A": [[7.6012, 0.0, 0.0], [0.0, 7.6012, 0.0], [0.0, 0.0, 33.0]], "atoms_A": [["Rh", 0.0, 0.0, 8.4], ["Rh", 1.9, 1.9, 8.4], ["Rh", 3.801, 3.801, 8.4], ["Rh", 5.701, 5.701, 8.4], ["Rh", 1.9, 5.701, 8.4], ["Rh", 3.801, 0.0, 8.4], ["Rh", 5.701, 1.9, 8.4], ["Rh", 0.0, 3.801, 8.4], ["Rh", 5.701, 0.0, 6.5], ["Rh", 0.0, 1.9, 6.5], ["Rh", 1.9, 3.801, 6.5], ["Rh", 3.801, 5.701, 6.5], ["Rh", 0.0, 5.701, 6.5], ["Rh", 1.9, 0.0, 6.5], ["Rh", 3.801, 1.9, 6.5], ["Rh", 5.701, 3.801, 6.5], ["Rh", 5.652, 5.701, 23.677], ["Rh", 3.752, 3.801, 23.677], ["Rh", 1.851, 1.9, 23.677], ["Rh", 7.552, 0.0, 23.677], ["Rh", 3.752, 0.0, 23.677], ["Rh", 1.851, 5.701, 23.677], ["Rh", 7.552, 3.801, 23.677], ["Rh", 5.652, 1.9, 23.677], ["Rh", 3.752, 5.701, 25.577], ["Rh", 1.851, 3.801, 25.577], ["Rh", 7.552, 1.9, 25.577], ["Rh", 5.652, 0.0, 25.577], ["Rh", 1.851, 0.0, 25.577], ["Rh", 7.552, 5.701, 25.577], ["Rh", 5.652, 3.801, 25.577], ["Rh", 3.752, 1.9, 25.577], ["Rh", 5.738, 0.0, 14.049], ["Rh", 0.085, 0.0, 16.023], ["Rh", 1.9, 3.801, 14.062], ["Rh", 3.728, 5.705, 14.099], ["Rh", 0.043, 5.71, 14.05], ["Rh", 1.819, 5.669, 16.03], ["Rh", 3.728, 1.896, 14.099], ["Rh", 1.871, 0.0, 14.109], ["Rh", 3.79, 0.0, 12.216], ["Rh", 5.695, 1.899, 12.207], ["Rh", 0.038, 3.801, 12.156], ["Rh", 1.924, 5.706, 12.182], ["Rh", 5.695, 5.702, 12.207], ["Rh", 7.593, 0.0, 12.19], ["Rh", 1.924, 1.896, 12.182], ["Rh", 3.834, 3.801, 12.221], ["Rh", 1.903, 0.0, 10.288], ["Rh", 3.803, 1.902, 10.299], ["Rh", 5.692, 3.801, 10.325], ["Rh", 0.0, 5.7, 10.285], ["Rh", 3.803, 5.699, 10.299], ["Rh", 5.71, 0.0, 10.288], ["Rh", 0.0, 1.901, 10.285], ["Rh", 1.903, 3.801, 10.273], ["Rh", 1.861, 0.0, 17.96], ["Rh", 1.863, 3.801, 17.988], ["Rh", 5.7, 0.0, 18.0], ["Rh", 0.05, 1.834, 17.991], ["Rh", 0.05, 5.767, 17.991], ["Rh", 3.688, 5.692, 17.984], ["Rh", 3.688, 1.909, 17.984], ["Rh", 1.885, 5.71, 19.891], ["Rh", 7.581, 3.801, 19.878], ["Rh", 5.638, 1.871, 19.884], ["Rh", 3.745, 0.0, 19.864], ["Rh", 7.559, 0.0, 19.9], ["Rh", 5.638, 5.731, 19.884], ["Rh", 3.766, 3.801, 19.879], ["Rh", 1.885, 1.891, 19.891], ["Rh", 7.552, 5.702, 21.79], ["Rh", 5.64, 3.801, 21.755], ["Rh", 3.749, 1.906, 21.78], ["Rh", 1.86, 0.0, 21.795], ["Rh", 5.661, 0.0, 21.79], ["Rh", 3.749, 5.695, 21.78], ["Rh", 1.829, 3.801, 21.789], ["Rh", 7.552, 1.899, 21.79], ["Cl", 5.006, 6.075, 16.067], ["Cl", 6.348, 3.8, 17.747], ["Cl", 5.006, 1.525, 16.067], ["Cl", 6.526, 3.8, 14.816], ["Rh", 3.589, 3.801, 16.042], ["Rh", 0.043, 1.891, 14.05], ["Rh", 1.819, 1.932, 16.03]]}, "run_times": ["r²SCAN relaxation of a bulk crystal, in our DFT code (1 atoms): 6 s on 8 vCPUs (AMD EPYC).", "r²SCAN relaxation of the bulk crystals on their common plane lattice, in our DFT code (1 atoms): 7 s on 16 vCPUs (AMD EPYC).", "search for the stack's forms with the learned potentials PET-MAD-XS and PET-MAD, 4 runs (80 to 88 atoms): 2,192 to 3,192 s each on 16 vCPUs (AMD EPYC).", "r²SCAN relaxation of the stack, in our DFT code, 13 runs (79 to 88 atoms): 205 to 1,373 s each on 16 vCPUs (AMD EPYC, Intel Xeon).", "r²SCAN single point of a strained bulk crystal, in our DFT code (1 atoms): 23 s on 16 vCPUs (Intel Xeon).", "r²SCAN single point, in our DFT code, 5 runs (40 to 87 atoms): 1,234 to 6,980 s each on 16 vCPUs (Intel Xeon, Intel Xeon 6975P-C).", "search for the weakest cut with the learned potentials PET-MAD-XS and PET-MAD, 2 runs (86 atoms): 242 to 243 s each on 16 vCPUs (AMD EPYC, Intel Xeon).", "r²SCAN relaxation of one of the parted halves, in our DFT code, 12 runs (39 to 47 atoms): 64 to 191 s each on 16 vCPUs (AMD EPYC, Intel Xeon, Intel Xeon 6975P-C).", "PBEsol relaxation of a bulk crystal, in our DFT code (1 atoms): 6 s on 8 vCPUs (AMD EPYC).", "PBEsol single point, in our DFT code, 2 runs (40 to 46 atoms): 202 to 464 s each on 16 vCPUs (Intel Xeon, Intel Xeon 6975P-C).", "RPBE relaxation of a bulk crystal, in our DFT code (1 atoms): 6 s on 8 vCPUs (AMD EPYC).", "RPBE single point, in our DFT code, 2 runs (40 to 46 atoms): 158 to 513 s each on 16 vCPUs (AMD EPYC, Intel Xeon Platinum 8488C).", "PBEsol single point, in our DFT code (86 atoms): 18 s on one H100.", "RPBE single point, in our DFT code (86 atoms): 23 s on one H100.", "r²SCAN transmission in our DFT code, 3 runs (182 to 183 atoms): 81 to 96 s each on one H100.", "PBEsol transmission in our DFT code (182 atoms): 68 s on one H100.", "LAK transmission in our DFT code (182 atoms): 96 s on one H100."]}